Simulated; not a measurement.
{"formula": "ZnCo2O4", "space_group": "Fd-3m", "property": "the optical frequencies, with the atoms that move in each", "method": {"name": "lattice dynamics at Γ, starting from the crystal as relaxed in LAK", "program": "VASP 6.6.1", "run_in": "LAK", "as_run": ["VASP calculated the vibrations at Γ from displacements in LAK, for the relaxed crystal."], "in_general": "The harmonic frequencies at the zone centre of the primitive cell are calculated in the ground state's own method and magnetic order, for a metal or an insulator. They leave out the longitudinal shift, anharmonicity and the rest of the zone, so they can't show that a crystal is stable. Against 15 or more crystals' measurements, r²SCAN's and HSE06's highest frequency was typically 2 or 3% off, more if soft. Our DFT code gives the force constants, or VASP the forces on displaced atoms, from which our own scripts take them. The scripts impose the crystal's symmetry and the acoustic sum rule, and find the modes."}, "notes": ["VASP calculated the vibrations at Γ from displacements in LAK, for the relaxed crystal."], "structure": {"origin_choice": 2, "cell": {"a": 8.158}, "sites": [["Zn", "8a", 0.125, 0.125, 0.125], ["Co", "16d", 0.5, 0.5, 0.5], ["O", "32e", 0.264, 0.264, 0.264]], "relaxed_in": "LAK", "starting_structure": "a calculated one from the Materials Project"}, "values": {"lowest_optical_vibration_at_Γ_in_cm⁻¹": 185, "highest_vibration_at_Γ_without_the_longitudinal_shift_in_cm⁻¹": 713}, "notes_on_the_results": {"notes": ["Optical vibrations at Γ in cm⁻¹, each with the element that has the largest share of its kinetic energy: 185 (×3, 94% Zn), 202 (×3, 64% Zn), 246 (×3, 76% Co), 365 (×2, 99% Co), 390 (×3, 83% Co), 448 (×3, 100% O), 475 (100% Co), 481 (×2, 100% O), 510 (×3, 76% O), 518 (×2, 99% O), 519 (×3, 96% O), 558 (×3, 71% O), 623 (×3, 98% O), 655 (×3, 84% O), 692 (100% O), 713 (100% O). In a polar crystal these are the transverse frequencies.", "Each element's frequency in cm⁻¹, if one of its atoms moved in every primitive cell, all in step, with the other atoms held, as a root mean square over sites and directions: Zn 217, Co 375 and O 538. The root mean square of all the frequencies at Γ, with the three acoustic ones as zero, is 461 cm⁻¹."]}, "run_times": {"this_calculation": ["VASP, LAK forces in one displaced cell for Γ phonons, 6 runs (14 atoms, 5×5×5 k-mesh): 3.1 to 6.5 min each on 16 vCPUs, summing to 28 min."]}}